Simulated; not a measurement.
{"formula": "Na5Li3Ti2S8", "space_group": "C2/c", "property": "electric field gradients and quadrupole couplings", "method": {"name": "r²SCAN", "program": "dft", "known_error": "In our tests on 74 crystals, 83 quadrupole couplings of various elements lay typically 10% from the measured ones, and within 25% four times in five, though small ones can be far off."}, "notes": ["The gradients are for atoms at rest. Vzz is the tensor's principal value of largest size. A coupling is the size of eQVzz/h, for the isotope's tabulated quadrupole moment Q (Stone, IAEA, INDC(NDS)-0833, 2021). A site's number counts its element's sites in the structure's order.", "The remaining notes are on the crystal's structure and ground state.", "The gap in r²SCAN is typically 20 to 30% too narrow, by our tests."], "caution": "Some of these results are doubtful; see the notes after them.", "structure": {"cell": {"a": 17.586, "b": 9.64, "c": 12.101, "beta": 133.39}, "sites": [["Na", "4e", 0, 0.5082, 0.25], ["Na", "8f", 0.0998, 0.0139, 0.7345], ["Na", "8f", 0.1476, 0.2541, 0.5169], ["Li", "4c", 0.25, 0.25, 0], ["Li", "8f", 0.193, 0.4986, 0.7589], ["Ti", "8f", 0.0838, 0.2649, 0.0326], ["S", "8f", 0.0859, 0.2965, 0.6766], ["S", "8f", 0.1147, 0.2802, 0.2487], ["S", "8f", 0.1287, 0.0537, 0.0075], ["S", "8f", 0.1789, 0.4374, 0.0502]], "relaxed_in": "r²SCAN", "starting_structure": "a calculated one from the Materials Project"}, "values": {"sites": {"Na1": {"Vzz_1e21_V_per_m2": -0.66, "asymmetry": 0.21, "Vzz_axis": "towards a neighbouring S", "isotope": "23Na", "quadrupole_coupling_size_MHz": 1.65, "highest_NQR_line_MHz": 0.831}, "Na2": {"Vzz_1e21_V_per_m2": -0.69, "asymmetry": 0.86, "Vzz_axis": "towards a neighbouring S", "isotope": "23Na", "quadrupole_coupling_size_MHz": 1.73, "highest_NQR_line_MHz": 0.969}, "Na3": {"Vzz_1e21_V_per_m2": -0.59, "asymmetry": 0.57, "Vzz_axis": "towards a neighbouring S", "isotope": "23Na", "quadrupole_coupling_size_MHz": 1.49, "highest_NQR_line_MHz": 0.786}, "Li1": {"Vzz_1e21_V_per_m2": -0.151, "asymmetry": 0.21, "isotope": "7Li", "quadrupole_coupling_size_MHz": 0.146, "highest_NQR_line_MHz": 0.074}, "Li2": {"Vzz_1e21_V_per_m2": -0.045, "asymmetry": 0.96, "isotope": "7Li", "quadrupole_coupling_size_MHz": 0.043, "highest_NQR_line_MHz": 0.025}, "Ti": {"Vzz_1e21_V_per_m2": -1.04, "asymmetry": 0.68, "isotope": "49Ti", "quadrupole_coupling_size_MHz": 6.21, "highest_NQR_line_MHz": 1.27}, "S1": {"Vzz_1e21_V_per_m2": -1.04, "asymmetry": 0.49, "isotope": "33S", "quadrupole_coupling_size_MHz": 1.74, "highest_NQR_line_MHz": 0.903}, "S2": {"Vzz_1e21_V_per_m2": 0.77, "asymmetry": 0.31, "isotope": "33S", "quadrupole_coupling_size_MHz": 1.29, "highest_NQR_line_MHz": 0.655}, "S3": {"Vzz_1e21_V_per_m2": -1.25, "asymmetry": 0.51, "isotope": "33S", "quadrupole_coupling_size_MHz": 2.09, "highest_NQR_line_MHz": 1.09}, "S4": {"Vzz_1e21_V_per_m2": 1.14, "asymmetry": 0.87, "isotope": "33S", "quadrupole_coupling_size_MHz": 1.92, "highest_NQR_line_MHz": 1.08}}}, "ground_state": {"method": "r²SCAN", "program": "dft", "energy_above_hull_meV_per_atom": 0, "magnetic_order": "none"}, "notes_on_the_results": {"notes": ["Where the asymmetry is near 1, Vzz's sign and axis say little."]}, "run_times": {"this_property": ["r²SCAN single point with electric field gradients (36 atoms, 72 k-points): 21 s on 16 vCPUs (AMD EPYC)."]}}